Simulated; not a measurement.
{"formula": "FePtCu2", "space_group": "I-4m2", "property": "magnetic ground state among collinear orders", "method": {"name": "r²SCAN", "program": "dft", "known_error": "On metals of V to Ni other than oxides and halides in our tests, it told rightly whether a magnet has a net moment or is an antiferromagnet in 82 of 96, made strong magnets' net moments 14% too large on average, and gave moments to 13 of 22 that have no magnetic order. Its competing phases and elements may have used any of our builds. Put on one zero, their energies agreed within 0.13 meV per atom in nine of ten, but about one magnetic run in fifty ended in another state."}, "notes": ["The moments are spins alone, and a site's is that within a sphere whose radius is about 0.4 of its atom's shortest bond.", "A label such as Cu1 counts that element's sites, in the structure's order.", "The values with spin–orbit coupling rest on a further run, with no atom moved and the spins started along c. All the others leave it out.", "Moments that are too large can reverse the polarisation's sign, as they do in iron.", "r²SCAN puts the magnetic metals Cr, Fe and Co too low in energy beside many of their compounds, so one that has been made can seem unstable, most of all where that element is among its competing phases.", "In our tests r²SCAN made most magnetic metals' net moments too large, a few by over half. A weak moment can be several times too large, and even a large one may not be real."], "caution": "Some of these results are doubtful; see the notes after them.", "structure": {"cell": {"a": 3.761, "c": 7.233}, "sites": [["Fe", "2a", 0, 0, 0], ["Pt", "2c", 0, 0.5, 0.25], ["Cu", "2b", 0, 0, 0.5], ["Cu", "2d", 0, 0.5, 0.75]], "relaxed_in": "r²SCAN", "starting_structure": "a calculated one from the Alexandria database"}, "values": {"magnetic_order": "ferromagnetic", "kind_of_order_is_decided_in_this_method": true, "net_moment_μB_per_formula_unit": 3.66, "magnetisation_T": 0.83, "site_moments_μB": {"Fe": 3.31, "Pt": 0.31, "Cu1": 0.05, "Cu2": 0.09}, "spin_polarisation_at_fermi_level_percent": -52, "with_spin_orbit": {"sizes_of_spin_moments_μB": {"Fe": 3.31, "Pt": 0.31}, "net_spin_moment_μB_per_formula_unit": 3.66}, "without_it_on_the_same_k_points": {"sizes_of_spin_moments_μB": {"Fe": 3.32, "Pt": 0.31}, "net_spin_moment_μB_per_formula_unit": 3.68}, "list_of_orders": [{"order": "parallel spins", "energy_meV_per_magnetic_atom": 0}, {"order": "spins opposed in half of the Fe–Fe pairs at 3.75 Å, half at 4.50 Å and all at 7.26 Å", "energy_meV_per_magnetic_atom": 36}, {"order": "spins opposed in half of the Fe–Fe pairs at 3.75 Å, 1/4 at 4.50 Å and none at 7.26 Å", "energy_meV_per_magnetic_atom": 49}, {"order": "spins opposed in all of the Fe–Fe pairs at 3.75 Å, half at 4.50 Å and none at 7.26 Å", "energy_meV_per_magnetic_atom": 89}]}, "ground_state": {"method": "r²SCAN", "program": "dft", "energy_above_hull_meV_per_atom": 49}, "notes_on_the_results": {"notes": ["By their coarse meshes of k-points, the list's energies can be several meV off.", "The polarisation is averaged over about 0.1 eV, and is negative since it favours the minority spin.", "This is the lowest state found from nine collinear starts. The list's distances and energies, per Fe, are from rougher runs with fewer k-points, on the structure relaxed from parallel spins. With the two compared states relaxed and with the full k-points, the best other state lies 35 meV per Fe higher. The list leaves out further states, from +89 up."]}}